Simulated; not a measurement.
{"material": "amorphous Si₆₄N₃₆ at 2.362 g/cm³", "nominal_atomic_percent": {"N": 36.0, "Si": 64.0}, "how_its_cells_were_made": "Learned potentials (NEPs) cooled 6 melts of about 100 atoms (starting temperature 3100 to 3500 K) at 5.8 to 23 K/ps, at the stated density. Of several coolings of each, the amorphous one of lowest energy was annealed by the learned potential PET-MAD. The amorphous ones were 6 from NEP89. VASP, in r²SCAN+rVV10 without spin, then relaxed each glass's atoms at 0 K. Springs hindered gas molecules from forming while it was hot. The density is an input. So fast a quench leaves far more dangling bonds than a real film has, and the composition may really crystallise or unmix.", "cell": "Number 2 of 6. One cell's values scatter about the glass's.", "atoms_in_the_cell": {"N": 36, "Si": 64}, "structure": {"method": "A learned potential's quench, last relaxed in r²SCAN+rVV10 by our DFT code.", "cubic_cell_side_angstrom": 11.74, "positions_angstrom": {"N": [[0.6, 9.87, 5.36], [6.32, 1.92, 3.68], [1.72, 0.74, 4.67], [0.22, 11.15, 9.59], [9.37, 7.95, 11.33], [7.58, 5.37, 8.32], [5.75, 3.12, 11.04], [7.3, 2.76, 1.19], [9.24, 10.41, 10.11], [9.67, 1.11, 8.77], [9.89, 11.16, 5.24], [10.85, 7.28, 5.37], [8.86, 0.73, 2.96], [3.58, 10.2, 1.44], [1.49, 7.21, 4.29], [10.82, 1.93, 4.73], [3.64, 7.46, 0.85], [4.91, 0.4, 11.57], [3.32, 1.21, 2.28], [11.43, 11.3, 3.03], [0.12, 0.54, 6.94], [6.85, 11.73, 1.73], [6.97, 9.93, 11.42], [7.71, 10.02, 3.87], [10.46, 9.88, 7.61], [2.19, 9.21, 10.91], [8.45, 3.34, 9.96], [5.58, 1.37, 6.28], [7.15, 11.51, 8.26], [0.03, 10.13, 0.42], [9.16, 3.45, 7.03], [2.18, 0.3, 11.56], [7.56, 0.86, 10.8], [4.92, 1.7, 8.81], [9.22, 10.08, 1.42], [11.31, 8.48, 2.69]], "Si": [[1.13, 10.92, 4.01], [10.97, 10.04, 1.83], [6.52, 11.57, 0.07], [4.4, 2.68, 5.85], [8.6, 2.46, 8.36], [3.66, 2.75, 8.11], [1.36, 2.57, 9.11], [8.55, 6.46, 0.09], [5.56, 0.67, 4.69], [6.09, 6.14, 8.77], [8.4, 6.44, 2.86], [6.36, 1.3, 7.85], [0.7, 4.68, 8.38], [10.23, 0.51, 3.93], [10.62, 6.03, 8.87], [10.12, 7.9, 3.82], [0.58, 4.08, 6.06], [9.09, 9.66, 4.85], [3.32, 1.12, 4.06], [7.41, 1.52, 2.4], [2.72, 4.79, 2.58], [3.27, 2.79, 1.5], [9.02, 8.98, 7.07], [3.53, 0.08, 0.92], [8.68, 5.05, 9.74], [7.43, 2.55, 11.14], [7.0, 10.04, 7.33], [6.1, 3.54, 4.33], [2.86, 9.66, 2.94], [5.71, 8.94, 10.7], [2.4, 2.0, 11.11], [2.2, 6.31, 9.15], [11.49, 0.82, 8.64], [4.05, 5.07, 8.42], [6.41, 6.73, 11.02], [5.07, 5.05, 2.81], [4.05, 8.3, 6.56], [1.34, 7.64, 10.9], [1.13, 10.71, 11.09], [6.11, 7.21, 3.2], [8.22, 4.62, 4.46], [8.44, 0.05, 9.49], [6.36, 10.3, 4.93], [10.1, 3.36, 5.47], [1.97, 5.58, 4.73], [5.18, 6.8, 1.13], [8.16, 10.91, 2.46], [2.12, 6.6, 1.11], [5.62, 3.42, 1.03], [0.64, 8.1, 5.54], [3.64, 9.05, 0.11], [8.72, 9.57, 11.54], [5.6, 8.44, 8.31], [4.68, 1.83, 10.53], [10.73, 9.93, 9.33], [9.87, 6.86, 6.78], [3.63, 6.0, 6.31], [8.41, 5.06, 6.79], [11.18, 10.79, 6.34], [1.23, 7.93, 2.73], [10.85, 7.84, 10.33], [4.65, 8.83, 4.36], [0.59, 1.67, 5.67], [2.02, 7.59, 7.28]]}}, "density": {"method": "It's an input.", "g_per_cm3": 2.36}, "pressure": {"method": "The static pressure at that density, in r²SCAN+rVV10 by our DFT code.", "known_error": "It was within 1.5 GPa of VASP's in 19 films. It depends on the quench, and isn't a prediction of a deposited film's stress.", "gpa": -2.6}, "thermal_conductivity": {"method": "Calculated by the harmonic theory of Allen and Feldman, in r²SCAN+rVV10 without spin, by our plane-wave PAW DFT code. That relaxed the cell's atoms again at its volume, to 0.003 eV/Å, and found its force constants by perturbation theory, at 500 eV and the k-point (¼, ¼, ¼). They were interpolated to 4×4×4 wavevectors, with the long-ranged forces of the Born charges. A mode's diffusivity sums its couplings to the others by the heat flux, and we gave that sum's delta function a Gaussian's standard deviation of 1.4 meV, which is four spacings of the lower half of the modes. The modes have Bose–Einstein statistics, and the structure is frozen at every temperature. Anharmonicity, the long free paths of sound waves, any electrons' heat and a film's interfaces are left out.", "known_error": "It failed its check, and can read far too low. For 17 films of silicon nitride, silicon and carbon at room temperature, it gave a median 0.7 of the measured value, and 0.4 to 1.0 for eight in ten. It told them apart no better than one constant does. Hydrogenated silicon came out at a third of the measured value, and a bulk diamond-like carbon at under a tenth. Three carbon films read 0.8 to 1.5 at room temperature, and 0.4 to 0.9 at 100 K.", "cautions": ["Some of these results are doubtful; see the notes after them."], "at_300_k_w_per_m_k": 0.814, "along_x_y_and_z_at_300_k_w_per_m_k": [0.818, 0.699, 0.926], "by_temperature_w_per_m_k": {"100 K": 0.402, "150 K": 0.576, "200 K": 0.689, "250 K": 0.763, "300 K": 0.814, "400 K": 0.877, "500 K": 0.912, "600 K": 0.933}, "notes_on_the_results": {"cautions": ["In this cell, halving or doubling the Gaussian changes the value at 100 K by 16%."]}}, "dielectric_response": {"method": "Perturbation theory in r²SCAN+rVV10 by our DFT code, on a shifted 2×2×2 mesh, with the ions' part from the harmonic modes at Γ. One soft mode can dominate that part in a cell.", "known_error": "These weren't checked against measurements, and defect levels in a quenched cell's gap can inflate them. In 16 cells the electronic constant was a median 7% above that of a method in VASP, and the static one 11%.", "electronic_dielectric_constant": 8.18, "static_dielectric_constant": 11.2, "mean_born_charges_e": {"N": -3.0, "Si": 1.69}}, "notes_on_the_results": {"remarks": ["The cells that count have small voids, as 2% of their volume lies over 2.5 Å from any atom."]}, "run_times": ["r²SCAN+rVV10 relaxation, perturbation theory with a field and Allen–Feldman sums in our DFT code (100 atoms): 800 s on 16 vCPUs (AMD EPYC)."]}